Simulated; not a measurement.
{"formula": "Cu2CrS4", "space_group": "I-42m", "property": "electronic permittivity and Born charges", "method": {"name": "HSE06 perturbation theory, with the ions held, on the structure from r²SCAN+rVV10", "program": "dft", "known_error": "In our tests of HSE06 on 19 crystals without moments, the electronic permittivity was typically 2% from the measured one, and at worst 35% too low."}, "notes": ["The indices and the reflectance, at normal incidence, hold well below the gap and above the vibrations, and the polarisability is by Clausius and Mossotti's relation. A single permittivity is a mean over directions, and the single index and the reflectance follow from the mean electronic permittivity. The principal indices are listed lowest first, and the birefringence is their spread.", "Tensors have x along a and y in the plane of a and b, and a Born tensor is that of the atom at its site's listed position, with a row for each direction of the field.", "The structure's stability wasn't tested in HSE06.", "The remaining notes are on the crystal's structure and ground state.", "r²SCAN+rVV10 puts Cu's and Ag's filled d levels too high, so such a compound's gap is typically 0.6 to 1.1 eV too narrow, and can close."], "caution": "Some of these results are doubtful; see the notes after them.", "values": {"electronic_permittivity": 7.39, "refractive_index": 2.72, "principal_refractive_indices": [2.417, 2.856, 2.856], "birefringence": 0.439, "reflectance_below_the_gap": 0.214, "electronic_polarisability_Å3_per_formula_unit": 22.0, "electronic_permittivity_tensor": [[8.16, 0, 0], [0, 8.16, 0], [0, 0, 5.84]], "born_charges_e": [{"site": "Cu", "mean": -0.04, "tensor": [[0.29, 0, 0], [0, -0.61, 0], [0, 0, 0.2]]}, {"site": "Cr", "mean": 2.17, "tensor": [[2.45, 0, 0], [0, 2.45, 0], [0, 0, 1.6]]}, {"site": "S", "mean": -0.52, "tensor": [[-0.53, -0.75, -1.1], [-0.75, -0.53, -1.1], [-0.54, -0.54, -0.5]]}]}, "structure": {"cell": {"a": 5.217, "c": 9.947}, "sites": [["Cu", "4c", 0, 0.5, 0], ["Cr", "2a", 0, 0, 0], ["S", "8i", 0.2299, 0.2299, 0.1286]], "relaxed_in": "r²SCAN+rVV10", "starting_structure": "a guess, made by putting other elements into another crystal's structure, and relaxing or resizing it with learned potentials"}, "ground_state": {"method": "r²SCAN+rVV10", "program": "dft", "energy_above_hull_meV_per_atom": 146, "magnetic_order": "none"}, "notes_on_the_results": {"notes": ["Where the gap without exact exchange is narrow or closed, as it is here, HSE06's electronic permittivity can be far off."]}, "run_times": {"this_property": ["HSE06 single point (7 atoms, 75 k-points): 12 s on 16 vCPUs (AMD EPYC).", "HSE06 DFPT permittivity and Born charges with their ground state (7 atoms, 75 k-points, further k-points of its own for the field's response): 37 s on 16 vCPUs (AMD EPYC).", "Together these used 13 vCPU-minutes."]}}